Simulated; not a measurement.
{"formula": "CrIr2", "space_group": "Pnma", "property": "magnetic ground state among collinear orders", "method": {"name": "r²SCAN", "program": "dft", "known_error": "On metals of V to Ni other than oxides and halides in our tests, it told rightly whether a magnet has a net moment or is an antiferromagnet in 82 of 96, made strong magnets' net moments 14% too large on average, and gave moments to 13 of 22 that have no magnetic order. Its competing phases and elements may have used any of our builds. Put on one zero, their energies agreed within 0.13 meV per atom in nine of ten, but about one magnetic run in fifty ended in another state."}, "notes": ["The moments are spins alone, and a site's is that within a sphere whose radius is about 0.4 of its atom's shortest bond.", "A label such as Ir1 counts that element's sites, in the structure's order.", "The values with spin–orbit coupling rest on a further run, with no atom moved and the spins started along c. All the others leave it out.", "r²SCAN puts the magnetic metals Cr, Fe and Co too low in energy beside many of their compounds, so one that has been made can seem unstable, most of all where that element is among its competing phases.", "Plain r²SCAN's moments in the antiferromagnetic metals that we tested were about right where the measured ones are large, but 1 to 2 μB too high where those are about 2 μB or less. Plain r²SCAN also gives moments, small or large, to many metals that have no magnetic order."], "caution": "Some of these results are doubtful; see the notes after them.", "values": {"magnetic_order": "antiferromagnetic", "kind_of_order_is_decided_in_this_method": true, "net_moment_μB_per_formula_unit": 0.0, "site_moments_μB": {"Cr": [2.07, -2.07], "Ir1": [0.14, -0.14], "Ir2": [0.1, -0.1]}, "with_spin_orbit": {"sizes_of_spin_moments_μB": {"Cr": 2.06}}, "without_it_on_the_same_k_points": {"sizes_of_spin_moments_μB": {"Cr": 2.07}}, "list_of_orders": [{"order": "the ground state's order (spins opposed in all of the Cr–Cr pairs at 2.72 Å, all at 3.73 Å, none at 6.01 Å and all at 6.05 Å)", "energy_meV_per_magnetic_atom": -75}, {"order": "spins opposed in half of the Cr–Cr pairs at 2.72 Å, none at 3.73 Å, half at 6.01 Å and none at 6.05 Å", "energy_meV_per_magnetic_atom": -67}, {"order": "spins opposed in half of the Cr–Cr pairs at 2.72 Å, none at 3.73 Å, half at 6.01 Å and all at 6.05 Å", "energy_meV_per_magnetic_atom": -60}, {"order": "spins opposed in all of the Cr–Cr pairs at 2.72 Å, none at 3.73 Å, all at 6.01 Å and none at 6.05 Å", "energy_meV_per_magnetic_atom": -51}, {"order": "parallel spins (0.2 μB on Cr)", "energy_meV_per_magnetic_atom": 0}]}, "structure": {"cell": {"a": 4.707, "b": 4.269, "c": 8.119}, "sites": [["Cr", "4c", 0.1676, 0.25, 0.1642], ["Ir", "4c", 0.1606, 0.25, 0.8324], ["Ir", "4c", 0.1642, 0.25, 0.4978]], "relaxed_in": "r²SCAN", "starting_structure": "a calculated one from the Alexandria database"}, "ground_state": {"method": "r²SCAN", "program": "dft", "energy_above_hull_meV_per_atom": 71}, "notes_on_the_results": {"notes": ["By their coarse meshes of k-points, the list's energies can be several meV off.", "Spins are opposed in all of the Cr–Cr pairs at 2.73 Å and in all at 3.76 Å. The spins form alternating (001) layers, 1.4 to 2.7 Å apart.", "This is the lowest state found from 20 collinear starts. The list's distances and energies, per Cr, are from rougher runs with fewer k-points, on the structure relaxed from parallel spins. With the two compared states relaxed and with the full k-points, this state lies 108 meV per Cr below parallel spins. The list leaves out further states, from −44 up."]}}